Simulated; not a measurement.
{"formula": "TaSn", "space_group": "P2_13", "property": "optical response and colour of a metal", "method": {"name": "r²SCAN", "program": "dft", "known_error": "In our tests on 21 metals, its reflectance near 633 nm missed the measured one by 4 percentage points in the median, but by 19 to 28 in copper, TiN and AuAl₂, and in an earlier test by 38 in VN."}, "notes": ["The spectrum is that of independent particles, without local fields or spin–orbit coupling. The free electrons' damping isn't calculated, but taken as 0.1 eV. The transitions between bands are smeared by 0.1 eV, and their lifetimes, which would smooth peaks and dips, are left out.", "A reflectance is a flat surface's at normal incidence, and the colour is that of its mirror reflection in daylight. They and ε are means over polarisations. The film is free-standing and has that mean ε, and the sunlight is AM1.5G. The sphere is far smaller than the wavelength, and a value for a range is a mean over photon energy. The dip is the lowest clear local minimum from 390 to 750 nm, and its place is only rough.", "The lowest plasmon is taken as the first energy at which ε₁ rises through zero with an ε₂ under 2, or under 5 if that zero is sharp. The strongest peak of energy loss can lie far higher. Over 8 eV ε₁ often grazes zero, so the plasmon can be many eV wide, and another zero could have counted. Its energy hasn't been tested against measurement.", "The remaining notes are on the crystal's structure and ground state.", "r²SCAN puts grey tin, the reference for Sn, about 0.1 eV per atom too far below white tin, the metal (against the real difference in Mehl et al., arXiv:2010.07168). So a metal's formation energy can be about 0.1 eV too high for each Sn atom, as our fit to measured intermetallics also finds, with a wide scatter. That changes its energy above the hull only where elemental Sn is a competing phase."], "values": {"unscreened_plasma_energy_of_free_electrons_eV": 3.79, "lowest_plasmon_eV": 17.85, "interband_onset_eV": null, "reflectance_percent": {"450 nm": 44, "550 nm": 46, "633 nm": 49, "650 nm": 49}, "permittivity_at_633_nm": {"ε1": 4.7, "ε2": 19}, "dip_in_reflectance": {"wavelength_nm": 410, "reflectance_percent": 40}, "interband_ε2": {"0.5 eV": 49, "0.75 eV": 27, "1 eV": 25, "1.25 eV": 23, "1.5 eV": 21, "2 eV": 18, "3 eV": 12, "5 eV": 14}, "colour_CIELAB": {"L*": 74, "a*": 1, "b*": 3, "C*": 4}, "sunlight_absorbed_by_an_opaque_piece_percent": 49, "daylight_through_a_10_nm_film_percent": 27, "absorption_of_a_small_sphere_in_water_um2_per_um3": {"400 to 700 nm": 13, "700 to 1350 nm": 5.5}, "mean_interband_ε2_from_800_to_2500_nm": 28}, "structure": {"cell": {"a": 5.419}, "sites": [["Ta", "4a", 0.1104, 0.1104, 0.1104], ["Sn", "4a", 0.4034, 0.4034, 0.4034]], "relaxed_in": "r²SCAN", "starting_structure": "a calculated one from the Alexandria database"}, "ground_state": {"method": "r²SCAN", "program": "dft", "energy_above_hull_meV_per_atom": 109, "magnetic_order": "none"}, "notes_on_the_results": {"notes": ["The mean ε₁ first rises through zero at 0.83 eV, but with an ε₂ of 29 that is too damped to count as a plasmon. The lowest zero that is sharp, or has little loss, is the plasmon at 17.85 eV.", "Up to 8 eV, the mean ε₂ of the transitions between bands has local peaks of 49 at 0.5 eV and 18 at 5.7 eV. It is already over 1 at 0.3 eV, the lowest energy that is looked at, so no onset is given. A clear window, in which it stays under 1 just above the plasmon, is looked for only where the plasmon lies under 5 eV.", "The absorption of a small sphere of it in water has no strong, clear peak between 0.5 and 5 eV, but rises to 30 μm² per μm³ by 5 eV. The sphere's plasmon needs ε₁ near −3.5 and a small ε₂."]}, "run_times": {"this_property": ["r²SCAN single point with independent-particle optics (8 atoms, 432 k-points, 122 bands, k·p interpolation between the k-points): 68 s on 4 vCPUs (Intel Xeon)."]}}